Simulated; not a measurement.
{"formula": "Sr2Zn3Al", "space_group": "Cm", "property": "relaxed structure and formation energy", "method": {"name": "r²SCAN", "program": "dft", "known_error": "On alloys and other crystals with few anions or none in our tests, it missed measured formation enthalpies by 0.05 eV per atom and volumes by 1.5% on average. Its competing phases and elements may have used any of our builds. Put on one zero, their energies agreed within 0.13 meV per atom in nine of ten, but about one magnetic run in fifty ended in another state."}, "notes": ["A learned potential took the relaxation's first steps, and DFT finished it. No distortion of lower symmetry was looked for, except any that an order of spins or orbitals brings, so the crystal may be unstable against one.", "The hull is built from a list of measured and predicted phases of these elements, in the same method. Most of those were relaxed by a learned potential and then loosely by DFT, which in a few left the potential's cell as it was.", "The states at the Fermi level are averaged over about 0.1 eV.", "A label such as Sr1 counts that element's sites, in the structure's order.", "The formation energy is relative to fcc Sr (ferromagnetic in r²SCAN, unlike the real metal; the moments lower that metal by about 8 meV per Sr atom), hcp Zn and fcc Al.", "Our list of phases has no other structure of this formula, so none was compared."], "values": {"formation_energy_eV_per_atom": -0.26, "energy_above_hull_meV_per_atom": 8, "cohesive_energy_eV_per_atom": 2.19, "band_gap_eV": 0.0, "states_at_fermi_level_per_eV_per_atom": 0.46, "unenhanced_sommerfeld_coefficient_mJ_per_K2_per_mol_of_atoms": 1.08, "density_g_per_cm3": 4.58, "volume_Å3_per_atom": 24.07, "magnetic_order": "none", "dimensions_of_bonding": 3, "is_polar": true, "nearest_neighbours_Å": {"Zn–Al": 2.68, "Zn–Zn": 2.7, "Sr–Zn": 3.18}, "neighbours": {"Sr1": "9 Zn at 3.18 to 3.45 Å, 3 Al (2 at 3.26 and 1 at 3.38 Å) and 4 Sr (1 at 3.87, 2 at 3.97 and 1 at 4.07 Å)", "Sr2": "9 Zn at 3.24 to 3.55 Å, 3 Al (1 at 3.33 and 2 at 3.52 Å) and 4 Sr (1 at 3.87, 2 at 3.97 and 1 at 4.07 Å)", "Zn1": "2 Al at 2.68 Å, 2 Zn at 2.91 and 3.05 Å and 6 Sr at 3.24 to 3.45 Å", "Zn2": "3 Zn (2 at 2.70 and 1 at 3.05 Å), 1 Al at 2.71 Å and 6 Sr at 3.28 to 3.45 Å", "Zn3": "3 Zn (2 at 2.70 and 1 at 2.91 Å), 1 Al at 2.83 Å and 6 Sr at 3.18 to 3.55 Å", "Al": "4 Zn (2 at 2.68, 1 at 2.71 and 1 at 2.83 Å) and 6 Sr at 3.26 to 3.52 Å"}, "lowest_mixture_of_other_formulas": [{"formula": "Sr2Zn2Al", "space_group": "Immm", "share_of_atoms": 0.417, "formation_energy_eV_per_atom": -0.257, "structure_is_from": "Alexandria"}, {"formula": "SrZn2", "space_group": "Imma", "share_of_atoms": 0.375, "formation_energy_eV_per_atom": -0.246, "structure_is_from": "the Materials Project"}, {"formula": "SrZn2Al2", "space_group": "I4/mmm", "share_of_atoms": 0.208, "formation_energy_eV_per_atom": -0.329, "structure_is_by_analogy": true}], "energy_above_that_mixture_meV_per_atom": 8}, "structure": {"cell": {"a": 10.983, "b": 4.66, "c": 7.794, "beta": 133.59}, "sites": [["Sr", "2a", 0, 0, 0], ["Sr", "2a", 0.0957, 0, 0.6065], ["Zn", "2a", 0.3772, 0, 0.5784], ["Zn", "2a", 0.3882, 0, 0.1979], ["Zn", "2a", 0.7181, 0, 0.0448], ["Al", "2a", 0.7117, 0, 0.4021]], "relaxed_in": "r²SCAN", "before_relaxation": {"source": "a calculated one from the Alexandria database", "space_group": "Cm", "cell": {"a": 11.083, "b": 4.704, "c": 7.832, "beta": 133.67}, "sites": [["Sr", "2a", 0, 0, 0], ["Sr", "2a", 0.0971, 0, 0.6068], ["Zn", "2a", 0.3786, 0, 0.5782], ["Zn", "2a", 0.3909, 0, 0.2008], ["Zn", "2a", 0.7176, 0, 0.0442], ["Al", "2a", 0.7127, 0, 0.4022]]}}, "notes_on_the_results": {"notes": ["The relaxed crystal is itself among the listed phases, one from Alexandria.", "No lower state came from starting with parallel or opposed spins."]}, "run_times": {"relaxation_and_ground_state": ["The learned potential PET-MAD, first guess at the structure, which DFT may not use (6 atoms): 18 s on 4 vCPUs (AMD EPYC).", "r²SCAN single point, 9 runs (6 atoms): from 13 s (256 k-points, light settings) to 29 s (672 k-points) on 4 vCPUs (AMD EPYC), summing to 3.2 min.", "r²SCAN single point, 2 runs (12 atoms, 128 k-points, spin-polarised, light settings): 11 to 15 s each on 16 vCPUs (AMD EPYC).", "r²SCAN relaxation (6 atoms, 256 k-points, 8 steps): 16 s on 16 vCPUs (AMD EPYC).", "r²SCAN single point with band energies (6 atoms, 320 k-points, bands at 404 k-points): 14 s on 16 vCPUs (AMD EPYC).", "Together these used 29 vCPU-minutes."]}}